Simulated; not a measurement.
{"formula": "CoSb3", "space_group": "Im-3", "property": "relaxed structure and ground state", "method": {"name": "optB88-vdW", "program": "VASP 6.6.1", "in_general": "The crystal is relaxed with density functional theory in VASP, a plane-wave PAW code, using optB88-vdW, a nonlocal van der Waals functional, with spin. DFT starts from a learned potential's guess (PET-MAD or PET-OMat) where that lies near the starting structure, and from the starting structure too where the guess goes far. A few collinear magnetic orders are tried wherever a moment survives, and the relaxation keeps the starting symmetry unless such an order lowers it. All this is at 0 K, for perfectly ordered crystals, without zero-point energy, spin–orbit coupling or a Hubbard U. VASP gives the energies, forces and stresses, and our own optimiser moves the atoms and the cell, with the stress corrected for the finite cutoff."}, "structure": {"cell": {"a": 9.135}, "sites": [["Co", "8c", 0.25, 0.25, 0.25], ["Sb", "24g", 0, 0.1588, 0.3333]], "relaxed_in": "optB88-vdW", "starting_structure": "a measured one from the Crystallography Open Database", "before_relaxation": {"space_group": "Im-3", "cell": {"a": 9.035}, "sites": [["Co", "8c", 0.25, 0.25, 0.25], ["Sb", "24g", 0, 0.1602, 0.3351]]}}, "values": {"volume_Å3_per_atom": 23.82, "density_g_per_cm3": 7.39, "formation_energy_eV_per_atom": -0.149, "band_gap_eV": 0.08, "least_direct_gap_eV": 0.08, "magnetic_order": "none"}, "measured": ["Measured at an unlisted temperature: a = 9.035 Å (Acta Chemica Scandinavica A 28, 99, 1974; COD 9015513). The relaxed volume is 3.4% larger. In the measured cell, the relaxed fractional coordinates put every atom within 0.03 Å of its measured place."], "notes_on_the_results": {"notes": ["Relaxed CoSb₃: space group Im-3, 16 atoms in the primitive cell, 23.82 Å³ per atom, 7.39 g/cm³", "Neighbours: Co has 6 Sb at 2.55 Å [octahedron, angles 86 to 94°]. Sb has 2 Co at 2.55 Å (127° apart) and 2 Sb at 2.90 and 3.05 Å.", "Formation energy: −0.149 eV per atom, from ferromagnetic hcp Co (space group P6_3/mmc) and rhombohedral Sb (space group R-3m).", "Magnetism: no moments. No lower state came from starting with parallel spins.", "Band gap (optB88-vdW): 0.08 eV, direct, at Γ."]}, "run_times": {"this_calculation": ["VASP, optB88-vdW single point, 5 runs (16 atoms): from 75 s (4×4×4 k-mesh, light settings) to 2.7 min (3×3×3 k-mesh, spin-polarised, light settings) on 32 vCPUs, summing to 11 min.", "The learned potential PET-OMat, finite-difference Hessian to precondition DFT's relaxation (16 atoms): 12 s on 4 vCPUs (AMD EPYC).", "VASP, optB88-vdW relaxation (16 atoms, 4×4×4 k-mesh, 3 steps): 4.7 min on 32 vCPUs (AMD EPYC).", "VASP, optB88-vdW single point with band energies (16 atoms, 5×5×5 k-mesh, bands at 27 k-points): 7.5 min on 32 vCPUs (AMD EPYC).", "Together these used 12 vCPU-hours."]}}